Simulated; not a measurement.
{"defect": "interstitial O", "place": "1.1 Å into the amorphous In₂O₃ from interface 2, amorphous In₂O₃ over amorphous HfO₂", "stack": "amorphous HfO₂ on amorphous In₂O₃", "series": ["interstitial O in a stack of amorphous HfO₂ on amorphous In₂O₃, by its depth at interface 2, amorphous In₂O₃ over amorphous HfO₂"], "model": "It repeats 14 Å of amorphous In₂O₃ and 12 Å of amorphous HfO₂, with no vacuum. The periodic stack has 14 Å of amorphous In₂O₃ and 12 Å of amorphous HfO₂, with two abrupt interfaces and no hydrogen. Both glasses were melted and quenched together, with walls to keep their cations from mixing, on the learned potential NEP89, and then annealed on the learned potential PET-MAD, while a restraint kept the layers from polarising along the normal. This one was chosen from 8 that r²SCAN relaxed, by their energies, gaps, built-in fields and odd coordinations. r²SCAN aged it by keeping whichever of 420 local disturbances lowered it without ordering the glass further, and relaxed its atoms and its period at a fixed area. It is one model of many possible local structures.", "method": "Plane-wave PAW DFT in our DFT code, with waves that fade out about a cutoff of 510 eV and end at 561, the one k-point (¼, ¼, ¼) and 0.01 eV of Gaussian smearing. The meta-GGA r²SCAN and the screened hybrid HSE06 each relaxed all the atoms, at a fixed lattice. The learned potential PET-MAD, which knows no charge, relaxed 76 starts near this site and proposed 32 forms. Rough neutral single points, and then the relaxed states' orbitals, suggested which charges could be stable with the Fermi level between about -0.3 and 3.6 eV on HSE06's scale below. No charge past ±4 was tried, nor past ±2 in a cell that differs from the clean one only by an O atom or an added H. r²SCAN relaxed the likeliest forms, and some that were built by rule, with the charge +2, +1, 0, −1 or −2. In each charge that it held, it also relaxed any new form among the lowest two that another learned potential found from those forms and 32 or more distortions. That search had two rounds, whose starts and forms are counted together, repeats included. The second had more and other distortions, and handed up to twice as many forms to r²SCAN. HSE06 relaxed the lowest of them and further starts, with the charge +2, +1, 0, −1 or −2. Each charge's lowest state was then solved again, in every functional, with a free spin and a search for lower electronic states. A charge counts only if it stays at the defect. Its periodic images are removed by this study's own solution of Komsa and Pasquarello's model, with a Gaussian charge and a fitted dipole between layers of calculated permittivity, lined up at the far atoms. As a check, HSE06 relaxed each state again in a cell of twice the area, without that search. A layer's band edges are calculated apart, in the same functional on a k-mesh, and lined up by the potential at its inner atoms. They are the bulk material's, and lack a thin layer's confinement, though a monolayer's are those of the lone sheet. A crystal's have r²SCAN's shift from spin–orbit coupling, which nothing else has, and a glass's lie in the tails of its bands. No energy has vibrations or temperature.", "known_errors": "Against 10 measured levels of dangling bonds at Si and SiC under SiO₂, HSE06 was 0.58 eV off on average (28% of the gap). That failed our check, as it did no better between like cases than predicting no change. On Si its +1/0 levels were on average 0.31 eV too low (28%), and its 0/−1 levels 0.13 eV too high (12%). On SiC those of a C adatom over a second-layer C, which may not be the measured centre, were 2.01 eV too high (62%). Against 46 measured levels of main-group defects in bulk crystals, placed in the middle of such stacks' channels, HSE06 gave a value for 43, and was 0.13 eV off on average (7% of the gap). That missed our marks, but beat predicting no change between like cases. Against 24 measured levels of transition metals placed likewise, HSE06 was 0.18 eV off on average (13% of the gap). That passed our check. Against 9 measured levels in insulators, which are less surely assigned, HSE06 gave a value for 7, and was 0.54 eV off on average (8% of the insulator's calculated gap), mostly too low. That missed our marks, but beat predicting no change between like cases. Against 36 measured valence offsets at insulators, HSE06 was 0.73 eV off on average (36% of their size), mostly too low. That missed our marks, but beat predicting no change between like cases. HSE06's isotropic hyperfine couplings were a median of 22% from 9 measured ones. That missed our marks, but beat predicting no change between like cases. A 4×4 k-mesh moved r²SCAN's formation energies of seven defects by up to 0.03 eV (about 1%) in a stack on Si that is 12 Å wide, and a Si vacancy's by 0.18 eV (about 5%) in one of 11 Å. The search for forms had one round unless the method says two, and it can miss a lower one, above all in a glass. After one round, a harder search put some charge over 0.1 eV lower in r²SCAN in 18 of 70 random defects, by 0.55 eV on average (19% of those formation energies) and up to 1.3. After two, a third round did so in 8 of 50 others, by 0.47 eV on average (23% of those formation energies) and up to 1.0. A state with fewer than two unpaired electrons had our DFT code's light search for lower electronic states, and its standard one lowered none of 180 such states. In 139 defects, VASP's r²SCAN levels on the same structures differed by 0.02 eV on average (0.8% of the first layer's HSE06 gap).", "notes": ["The energies and levels of such a charge include that rearrangement.", "In charge 0 and −1 the atoms ended in different forms in HSE06 and r²SCAN, so part of their difference is one of structure.", "In HSE06's charge +2, 0 and −1 the stack has rebonded well beyond the defect, and an atom over 5 Å away has moved by over 1 Å. Its energy and levels include that rearrangement.", "A neutral interstitial makes one such peroxide, and the second takes the two holes. A level that makes it may be the stack's own, and the search reaches it beside only some defects.", "In HSE06's charge +2 the added atom has displaced one of the stack's own, which leaves O176 as the interstitial. ", "In HSE06's charge 0 and −1 the added atom has pushed one of the stack's own over 2 Å away. The place given is the added atom's, and the trap may lie several Å from it.", "In HSE06's charge +2, 0, −1 and −2 the atoms that have moved or rebonded reach nearly or right across the cell, so that form may need its own periodic images. ", "A level within about 1 eV of an edge of amorphous In₂O₃ may be that of a carrier which the glass traps by itself, beside the defect.", "In charge +2 it lies 0.1 Å into the amorphous In₂O₃ from interface 2, amorphous In₂O₃ over amorphous HfO₂.", "In charge +1 it lies 2.4 Å into the amorphous In₂O₃ from interface 2, amorphous In₂O₃ over amorphous HfO₂.", "At a level outside the gap of amorphous In₂O₃, one of the two charges would in time give its carrier to those bands. It stays at the defect here, since this thin cell's gap is wider or its own atoms hold it."], "conventions": "Edges, levels and orbitals count from each functional's own valence edge of amorphous In₂O₃, where that layer comes nearest to the defect. A formation energy has the Fermi level there, and exchanges atoms with O₂ molecules. Atoms keep their numbers in the clean stack. The near atoms' places count from the defect's centre, with z across the layers. Each is at its periodic image nearest that, so a bond may cross the cell's edge. An IAO charge is an atom's charge in our DFT code's intrinsic atomic orbitals. A distortion includes any shift of whole layers against each other, which so small a cell can exaggerate.", "band_edges_eV": {"HSE06": {"amorphous In₂O₃": {"valence": 0.0, "conduction": 2.04}, "amorphous HfO₂": {"valence": -0.02, "conduction": 5.54}}, "HISS": {"amorphous In₂O₃": {"valence": 0.0, "conduction": 2.96}, "amorphous HfO₂": {"valence": -0.04, "conduction": 6.32}}, "TASK": {"amorphous In₂O₃": {"valence": 0.0, "conduction": 2.02}, "amorphous HfO₂": {"valence": -0.02, "conduction": 5.3}}, "r²SCAN": {"amorphous In₂O₃": {"valence": 0.0, "conduction": 1.12}, "amorphous HfO₂": {"valence": 0.02, "conduction": 4.46}}}, "lowest held charges as the Fermi level rises through the gap of amorphous In₂O₃": {"HSE06": ["+2", "0", "−2"], "HISS": ["+2", "0", "−2"], "TASK": ["+2", "−2"]}, "charge_transition_levels": [{"charges": "+2/+1", "against amorphous In₂O₃": {"over the conduction edge": ["HSE06", "HISS", "r²SCAN"], "in the gap": ["TASK"]}, "in_HSE06": {"both_charges_can_be_the_lowest": false, "mass_weighted_distortion_angstrom_root_u": 33.5, "note": "The two charges differ in their bonds, so the distortion and any relaxation energy include that rebonding, which may have a barrier.", "from the edges of amorphous In₂O₃, eV": {"under_conduction": -0.36}, "from the edges of amorphous HfO₂, eV": {"over_valence": 2.42, "under_conduction": 3.13}}}, {"charges": "+2/0", "eV": {"HSE06": 1.54, "HISS": 1.87, "r²SCAN": 0.81}, "against amorphous In₂O₃": {"in the gap": ["HSE06", "HISS", "TASK", "r²SCAN"]}, "in_HSE06": {"both_charges_can_be_the_lowest": true, "mass_weighted_distortion_angstrom_root_u": 40.9, "note": "The two charges differ in their bonds, so the distortion and any relaxation energy include that rebonding, which may have a barrier.", "from the edges of amorphous In₂O₃, eV": {"over_valence": 1.54, "under_conduction": 0.5}, "from the edges of amorphous HfO₂, eV": {"over_valence": 1.56, "under_conduction": 4.0}}}, {"charges": "+1/0", "against amorphous In₂O₃": {"in the gap": ["HSE06", "HISS", "TASK", "r²SCAN"]}, "in_HSE06": {"both_charges_can_be_the_lowest": false, "mass_weighted_distortion_angstrom_root_u": 39.9, "note": "The two charges differ in their bonds, so the distortion and any relaxation energy include that rebonding, which may have a barrier.", "from the edges of amorphous In₂O₃, eV": {"under_conduction": 1.36}, "from the edges of amorphous HfO₂, eV": {"over_valence": 0.69, "under_conduction": 4.86}, "at the fixed atoms of charge +1": {"vertical_level_eV": 3.08}}}, {"charges": "0/−1", "eV": {"HSE06": 2.39, "HISS": 3.09}, "against amorphous In₂O₃": {"over the conduction edge": ["HSE06", "HISS", "r²SCAN"], "in the gap": ["TASK"]}, "in_HSE06": {"both_charges_can_be_the_lowest": false, "mass_weighted_distortion_angstrom_root_u": 11.0, "note": "The two charges differ in their bonds, so the distortion and any relaxation energy include that rebonding, which may have a barrier.", "from the edges of amorphous In₂O₃, eV": {"over_valence": 2.39, "under_conduction": -0.35}, "from the edges of amorphous HfO₂, eV": {"over_valence": 2.41, "under_conduction": 3.14}}}, {"charges": "0/−2", "eV": {"HSE06": 1.88, "HISS": 2.43, "r²SCAN": 1.02}, "against amorphous In₂O₃": {"in the gap": ["HSE06", "HISS", "TASK", "r²SCAN"]}, "in_HSE06": {"both_charges_can_be_the_lowest": true, "mass_weighted_distortion_angstrom_root_u": 16.9, "note": "The two charges differ in their bonds, so the distortion and any relaxation energy include that rebonding, which may have a barrier.", "from the edges of amorphous In₂O₃, eV": {"over_valence": 1.88, "under_conduction": 0.15}, "from the edges of amorphous HfO₂, eV": {"over_valence": 1.9, "under_conduction": 3.65}}}, {"charges": "−1/−2", "eV": {"HSE06": 1.38, "HISS": 1.78, "TASK": 0.57}, "against amorphous In₂O₃": {"in the gap": ["HSE06", "HISS", "TASK", "r²SCAN"]}, "in_HSE06": {"both_charges_can_be_the_lowest": false, "mass_weighted_distortion_angstrom_root_u": 18.9, "that without the shift of the whole amorphous In₂O₃ against the rest": 17.2, "note": "The two charges differ in their bonds, so the distortion and any relaxation energy include that rebonding, which may have a barrier.", "from the edges of amorphous In₂O₃, eV": {"over_valence": 1.38, "under_conduction": 0.66}, "from the edges of amorphous HfO₂, eV": {"over_valence": 1.4, "under_conduction": 4.16}}}], "U = E(q+1) + E(q−1) − 2E(q), in eV, by q": {"+1": {"TASK": -0.37}, "0": {"r²SCAN": 1.17}, "−1": {"HSE06": -1.01, "HISS": -1.31, "r²SCAN": -0.7}}, "to_add_to_HSE06's_formation_energies_eV": {"with O from amorphous In₂O₃ that is in equilibrium with the element In": 2.47}, "agreement_of_the_functionals": {"formation_energies_of_one_sign": "4 of 5"}, "run_times": ["r²SCAN relaxation in our DFT code, 24 runs (250 to 251 atoms): 114 to 2,224 s each on 16 vCPUs (AMD EPYC, AMD EPYC 9755, Intel Xeon, Intel Xeon 6975P-C).", "search of the defect's forms with the learned potential PET-MAD, 2 runs (251 atoms): 434 to 514 s each on 16 vCPUs (AMD EPYC).", "r²SCAN single point with a search for lower states in our DFT code (250 atoms): 163 s on 32 vCPUs (AMD EPYC).", "r²SCAN rough single points on the proposed forms in our DFT code, 8 runs (251 atoms): 159 to 278 s each on 16 vCPUs (AMD EPYC, AMD EPYC 9755, Intel Xeon, Intel Xeon 6975P-C).", "r²SCAN relaxation in our DFT code, 23 runs (250 to 251 atoms): 14 to 35 s each on one H100.", "relaxations with a learned potential, and not DFT, 10 runs (251 atoms): 5 to 19 s each on one shared H100.", "r²SCAN single point with a search for lower states in our DFT code, 6 runs (251 atoms): 17 to 28 s each on one H100.", "HSE06 relaxation in our DFT code (250 atoms): 29 s on one H200.", "HSE06 single point with a search for lower states in our DFT code (250 atoms): 55 s on one H200.", "HSE06 relaxation in our DFT code, 15 runs (251 to 501 atoms): 25 to 256 s each on one H100.", "HSE06 single point with a search for lower states in our DFT code, 6 runs (251 atoms): 57 to 144 s each on one H100.", "HISS single point with a search for lower states in our DFT code, 5 runs (251 atoms): 76 to 102 s each on one H100.", "HISS single point with a search for lower states in our DFT code (250 atoms): 83 s on one H200.", "TASK single point with a search for lower states in our DFT code, 5 runs (251 atoms): 17 to 23 s each on one H100.", "TASK single point with a search for lower states in our DFT code (250 atoms): 154 s on 32 vCPUs (AMD EPYC).", "HSE06 relaxation in our DFT code (500 atoms): 877 s on 60 vCPUs (Intel Xeon)."]}